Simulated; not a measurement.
{"material": "amorphous Ga₂O₃ on InP", "family": "amorphous insulators on silicon, germanium and other cubic channels", "design": {"channel": "InP", "host": "Ga", "guest": null, "share": 0.4, "nitrogen": 0}, "what": "one periodic stack of amorphous Ga₂O₃ and InP(001), with two interfaces", "formula": "Ga68In48O114P40", "method": "A stack is periodic, with two abrupt interfaces on InP(001), and has no native oxide, interlayer, hydrogen or fixed charge. Both of the channel's faces end in In. The insulator has just enough extra anions to take the electrons of the faces' cut bonds. The insulator was melted and quenched between the faces by the learned potential PET-MAD, with every mass set to 25 u, under restraints that keep the channel whole, its back bonds free of anions, the anions apart and the film unpolarised. Then r²SCAN relaxed it for up to about eight steps at one k-point, with the channel's inner planes held, and lined up the two sides by the potentials at their atoms. The insulator's edges are medians over 6 cells of the glass alone, which PET-MAD quenched and r²SCAN relaxed. They are from PBE0 with 1/ε∞ of exact exchange, in one snapshot of PET-MAD's zero-point and 300 K vibrations. The channel's edges are HSE06's at r²SCAN's lattice, with the valence edge raised as spin–orbit coupling raises r²SCAN's. The code is our DFT code, but for the channel's lattice and spin–orbit shift and the glass's ε∞, which are VASP's.", "check_against_measurements": {"summary": "This method failed its check, against internal photoemission from one group on 12 channels and photoemission from seven groups on silicon. Between channels, a change in the insulator's conduction edge over the channel's valence edge was 0.68 eV off (root mean square), where 0.5 was allowed and predicting no change gives 0.70. A change of insulator was 0.69 eV off for electrons, against 0.64, and 0.87 for holes, against 0.92. Without silica, both were about twice as far off as predicting no change. Against internal photoemission, the conduction edges of insulators other than silica lay 0.5 eV too low on silicon, on average, and 0.5 eV too high on germanium. Barriers for holes were 0.7 eV too high on average, and Al₂O₃'s and HfO₂'s on silicon 0.9 to 2.3 eV too high. Nine of the alloy channels weren't compared, SiGe among them. The channel's gap, which the barrier for electrons subtracts, is unchecked, as are the density, the permittivity and the bonds.", "properties": {}}, "caveats": ["The potential feels no long-range field, and it sets where the ions near the interface end up, and so the interface's dipole. Melting eight pairs again in r²SCAN moved their mean barriers by up to 0.7 eV, and the standard errors leave that out.", "A stack has a gap if r²SCAN gives it over 0.3 eV at its one k-point. The others are averaged in, and the mean is unsound if they are the majority.", "By our own rule, a cell is partly crystallised if its cations' strongest Bragg peak is over half a perfect crystal's. Glassy ones have 0.15 to 0.4 of it, and some lie between.", "The hybrid's gaps of these glasses can miss those of real films by about 2 eV either way. Silica's is 9.9 eV against a measured 8.9 (Afanas'ev and Stesmans, 2000)."], "this_stack": {"electron_barrier_ev": 0.463, "hole_barrier_ev": 2.893, "r2scan_gap_at_one_k_point_ev": 1.438}, "mean_of_all_stacks": {"electron_barrier_ev": 0.389, "hole_barrier_ev": 2.968, "percent_with_a_gap": 100.0}, "partly_crystallised": false, "strongest_bragg_peak_of_the_cations": 0.187, "mean_atom_of_the_channel_faces": {"bonds_to_insulator_anions": 2.438, "bonds_to_insulator_cations": 0.375, "bonds_along_the_face": 0.0, "share_with_under_four_bonds": 0.0}, "largest_force_left_ev_angstrom": 0.089, "quench_ps": 14.1, "structure_from_learned_potential": {"lattice_angstrom": [[11.81, 0.0, 0.0], [0.0, 11.81, 0.0], [0.0, 0.0, 33.898]], "sites_fractional": [["In", 0.0186, 0.0198, 0.4434], ["In", 0.2525, 0.2798, 0.4418], ["In", 0.0103, 0.5117, 0.4332], ["In", 0.243, 0.7463, 0.4246], ["In", 0.5452, 0.0521, 0.4386], ["In", 0.7655, 0.262, 0.4168], ["In", 0.5167, 0.4967, 0.4319], ["In", 0.7466, 0.7759, 0.4429], ["P", 0.1324, 0.3832, 0.3908], ["P", 0.3795, 0.1399, 0.3989], ["P", 0.1257, 0.8927, 0.392], ["P", 0.3892, 0.6299, 0.3903], ["P", 0.6279, 0.384, 0.3824], ["P", 0.8926, 0.116, 0.3896], ["P", 0.6279, 0.8934, 0.3952], ["P", 0.8757, 0.6432, 0.396], ["In", 0.0083, 0.2551, 0.3486], ["In", 0.2603, 0.0108, 0.3504], ["In", 0.0026, 0.7566, 0.3498], ["In", 0.2573, 0.5065, 0.3483], ["In", 0.4966, 0.2492, 0.3477], ["In", 0.7554, 0.0017, 0.3481], ["In", 0.5087, 0.7607, 0.349], ["In", 0.7636, 0.5163, 0.3482], ["P", 0.125, 0.125, 0.3048], ["P", 0.375, 0.375, 0.3048], ["P", 0.125, 0.625, 0.3048], ["P", 0.375, 0.875, 0.3048], ["P", 0.625, 0.125, 0.3048], ["P", 0.875, 0.375, 0.3048], ["P", 0.625, 0.625, 0.3048], ["P", 0.875, 0.875, 0.3048], ["In", 0.0, 0.0, 0.2613], ["In", 0.25, 0.25, 0.2613], ["In", 0.0, 0.5, 0.2613], ["In", 0.25, 0.75, 0.2613], ["In", 0.5, 0.0, 0.2613], ["In", 0.75, 0.25, 0.2613], ["In", 0.5, 0.5, 0.2613], ["In", 0.75, 0.75, 0.2613], ["P", 0.125, 0.375, 0.2177], ["P", 0.375, 0.125, 0.2177], ["P", 0.125, 0.875, 0.2177], ["P", 0.375, 0.625, 0.2177], ["P", 0.625, 0.375, 0.2177], ["P", 0.875, 0.125, 0.2177], ["P", 0.625, 0.875, 0.2177], ["P", 0.875, 0.625, 0.2177], ["In", 0.0, 0.25, 0.1742], ["In", 0.25, 0.0, 0.1742], ["In", 0.0, 0.75, 0.1742], ["In", 0.25, 0.5, 0.1742], ["In", 0.5, 0.25, 0.1742], ["In", 0.75, 0.0, 0.1742], ["In", 0.5, 0.75, 0.1742], ["In", 0.75, 0.5, 0.1742], ["P", 0.125, 0.125, 0.1306], ["P", 0.375, 0.375, 0.1306], ["P", 0.125, 0.625, 0.1306], ["P", 0.375, 0.875, 0.1306], ["P", 0.625, 0.125, 0.1306], ["P", 0.875, 0.375, 0.1306], ["P", 0.625, 0.625, 0.1306], ["P", 0.875, 0.875, 0.1306], ["In", 0.0026, 0.997, 0.084], ["In", 0.256, 0.2442, 0.0863], ["In", 0.9969, 0.5048, 0.0873], ["In", 0.2453, 0.7552, 0.0862], ["In", 0.504, 0.9948, 0.0841], ["In", 0.755, 0.2448, 0.0882], ["In", 0.4995, 0.4967, 0.0882], ["In", 0.7586, 0.7444, 0.087], ["P", 0.1188, 0.3708, 0.049], ["P", 0.3776, 0.1211, 0.0401], ["P", 0.124, 0.8716, 0.037], ["P", 0.3668, 0.6186, 0.0478], ["P", 0.6241, 0.365, 0.0479], ["P", 0.8794, 0.1301, 0.0402], ["P", 0.6392, 0.864, 0.0428], ["P", 0.8791, 0.6266, 0.038], ["In", 0.9928, 0.2745, 0.9969], ["In", 0.2405, 0.0099, 0.9917], ["In", 0.0222, 0.7292, 0.9889], ["In", 0.2398, 0.4925, 0.0057], ["In", 0.532, 0.2218, 0.999], ["In", 0.7556, 0.0012, 0.9995], ["In", 0.506, 0.7247, 0.0061], ["In", 0.7421, 0.4918, 0.0037], ["O", 0.0283, 0.1914, 0.906], ["Ga", 0.0982, 0.3186, 0.7965], ["Ga", 0.329, 0.2961, 0.7361], ["O", 0.1969, 0.9155, 0.5715], ["O", 0.9492, 0.5222, 0.9011], ["O", 0.7039, 0.3989, 0.7573], ["O", 0.9737, 0.6865, 0.6646], ["O", 0.1628, 0.1565, 0.5702], ["Ga", 0.9207, 0.3399, 0.4943], ["Ga", 0.1418, 0.5733, 0.5886], ["Ga", 0.7389, 0.7418, 0.5448], ["O", 0.7614, 0.9954, 0.8673], ["O", 0.3594, 0.0411, 0.9425], ["O", 0.7656, 0.7517, 0.8945], ["Ga", 0.5255, 0.8584, 0.778], ["O", 0.2393, 0.2156, 0.7007], ["O", 0.3704, 0.8456, 0.6377], ["O", 0.4911, 0.2399, 0.5211], ["O", 0.641, 0.6207, 0.4495], ["Ga", 0.9545, 0.859, 0.5085], ["O", 0.8822, 0.1649, 0.6887], ["O", 0.3551, 0.5634, 0.7494], ["O", 0.5205, 0.0075, 0.4983], ["O", 0.4538, 0.2118, 0.7474], ["O", 0.6875, 0.4929, 0.9176], ["O", 0.0218, 0.96, 0.8701], ["Ga", 0.7877, 0.1487, 0.8503], ["O", 0.0677, 0.9675, 0.5044], ["Ga", 0.4739, 0.5381, 0.8541], ["Ga", 0.8891, 0.7092, 0.7129], ["O", 0.6731, 0.0306, 0.715], ["Ga", 0.4105, 0.5469, 0.6962], ["O", 0.7716, 0.0826, 0.5431], ["Ga", 0.0736, 0.5015, 0.9306], ["O", 0.8642, 0.8468, 0.5528], ["O", 0.9675, 0.6676, 0.7553], ["Ga", 0.7555, 0.3887, 0.6262], ["O", 0.209, 0.0565, 0.6361], ["Ga", 0.7866, 0.9682, 0.5771], ["O", 0.064, 0.3251, 0.6767], ["O", 0.8315, 0.2553, 0.6072], ["Ga", 0.9175, 0.7016, 0.8782], ["Ga", 0.397, 0.3701, 0.5114], ["O", 0.8942, 0.8714, 0.7156], ["Ga", 0.0284, 0.7328, 0.7976], ["O", 0.8245, 0.5944, 0.8471], ["O", 0.3198, 0.6829, 0.685], ["O", 0.5103, 0.6765, 0.6075], ["O", 0.6018, 0.6393, 0.5394], ["Ga", 0.0041, 0.917, 0.9217], ["O", 0.453, 0.4542, 0.8984], ["O", 0.4195, 0.8597, 0.9844], ["Ga", 0.6796, 0.3694, 0.8114], ["O", 0.0824, 0.0575, 0.7154], ["Ga", 0.2905, 0.1571, 0.6027], ["Ga", 0.7464, 0.877, 0.8277], ["Ga", 0.4812, 0.0643, 0.7211], ["Ga", 0.7016, 0.4918, 0.7091], ["O", 0.7622, 0.6927, 0.6012], ["O", 0.3595, 0.8384, 0.8876], ["O", 0.1763, 0.6335, 0.787], ["O", 0.33, 0.2855, 0.627], ["O", 0.5884, 0.5792, 0.9818], ["O", 0.3301, 0.986, 0.7158], ["O", 0.9882, 0.5963, 0.5803], ["O", 0.5096, 0.0173, 0.7737], ["Ga", 0.8893, 0.6287, 0.6221], ["O", 0.7802, 0.3127, 0.5209], ["Ga", 0.2167, 0.3442, 0.6633], ["O", 0.5924, 0.4271, 0.4905], ["O", 0.0619, 0.4475, 0.826], ["O", 0.7766, 0.262, 0.886], ["O", 0.1108, 0.1692, 0.4614], ["O", 0.5584, 0.581, 0.7074], ["Ga", 0.9859, 0.4615, 0.6817], ["Ga", 0.8631, 0.1277, 0.6386], ["O", 0.582, 0.8923, 0.9165], ["Ga", 0.1466, 0.1815, 0.5153], ["Ga", 0.5498, 0.8735, 0.5261], ["O", 0.0579, 0.6773, 0.8484], ["Ga", 0.9501, 0.9609, 0.8189], ["O", 0.6695, 0.4465, 0.587], ["O", 0.4975, 0.0612, 0.6678], ["O", 0.2171, 0.3747, 0.7661], ["O", 0.8077, 0.6241, 0.5143], ["Ga", 0.9185, 0.4684, 0.8504], ["Ga", 0.953, 0.5941, 0.5273], ["O", 0.2194, 0.5801, 0.5431], ["Ga", 0.5013, 0.8154, 0.8717], ["O", 0.8082, 0.976, 0.79], ["O", 0.12, 0.5911, 0.9728], ["O", 0.9527, 0.0408, 0.6029], ["O", 0.1513, 0.9332, 0.9407], ["O", 0.3329, 0.562, 0.8335], ["Ga", 0.6954, 0.6043, 0.8786], ["Ga", 0.493, 0.965, 0.9547], ["O", 0.2258, 0.0602, 0.8707], ["O", 0.6733, 0.8171, 0.4997], ["Ga", 0.1696, 0.5621, 0.8434], ["O", 0.6721, 0.8102, 0.756], ["O", 0.595, 0.3256, 0.9541], ["Ga", 0.8507, 0.2069, 0.5551], ["O", 0.6823, 0.3859, 0.672], ["O", 0.9873, 0.2348, 0.5271], ["O", 0.5472, 0.6637, 0.876], ["O", 0.0313, 0.7214, 0.5122], ["O", 0.8902, 0.8091, 0.8315], ["Ga", 0.0146, 0.2029, 0.7101], ["O", 0.7522, 0.6487, 0.7004], ["O", 0.6634, 0.2101, 0.8146], ["O", 0.934, 0.121, 0.8287], ["O", 0.4013, 0.0694, 0.5804], ["Ga", 0.6304, 0.7685, 0.617], ["O", 0.9998, 0.476, 0.4974], ["O", 0.6347, 0.8319, 0.6651], ["Ga", 0.0452, 0.9082, 0.7288], ["Ga", 0.1514, 0.2268, 0.934], ["Ga", 0.1391, 0.6911, 0.6739], ["O", 0.9833, 0.7615, 0.9276], ["Ga", 0.3502, 0.918, 0.5906], ["Ga", 0.3613, 0.6838, 0.6296], ["O", 0.8806, 0.4678, 0.7202], ["O", 0.1371, 0.1565, 0.982], ["O", 0.4266, 0.4515, 0.5588], ["O", 0.6023, 0.0683, 0.9754], ["O", 0.157, 0.2105, 0.8272], ["O", 0.2554, 0.2966, 0.5069], ["O", 0.5957, 0.8638, 0.8306], ["Ga", 0.0666, 0.1155, 0.8623], ["Ga", 0.5553, 0.5429, 0.5794], ["O", 0.2756, 0.2714, 0.9036], ["O", 0.6083, 0.4863, 0.8346], ["O", 0.4091, 0.8536, 0.5465], ["Ga", 0.6671, 0.5616, 0.4982], ["O", 0.4249, 0.222, 0.8327], ["Ga", 0.3466, 0.8404, 0.6952], ["O", 0.1563, 0.6105, 0.4514], ["O", 0.8385, 0.3646, 0.9718], ["O", 0.1974, 0.6838, 0.622], ["Ga", 0.4214, 0.0985, 0.5256], ["Ga", 0.741, 0.3427, 0.9283], ["O", 0.2803, 0.0645, 0.506], ["Ga", 0.5189, 0.159, 0.7976], ["Ga", 0.295, 0.1914, 0.8556], ["Ga", 0.8607, 0.3724, 0.7611], ["O", 0.0548, 0.8898, 0.7836], ["O", 0.8884, 0.4803, 0.6388], ["O", 0.2528, 0.7962, 0.4862], ["Ga", 0.3114, 0.4189, 0.9157], ["O", 0.1856, 0.4412, 0.6148], ["O", 0.1199, 0.5459, 0.6991], ["O", 0.3989, 0.5272, 0.6378], ["O", 0.8847, 0.3659, 0.4435], ["O", 0.8426, 0.3715, 0.8164], ["O", 0.7488, 0.021, 0.6283], ["Ga", 0.738, 0.9008, 0.9111], ["O", 0.107, 0.3679, 0.9562], ["O", 0.4762, 0.8134, 0.7251], ["Ga", 0.2203, 0.923, 0.5155], ["O", 0.384, 0.4071, 0.459], ["O", 0.1965, 0.5095, 0.8955], ["O", 0.653, 0.186, 0.4577], ["O", 0.8482, 0.9486, 0.9472], ["Ga", 0.1016, 0.0259, 0.5937], ["O", 0.1562, 0.8287, 0.7005], ["Ga", 0.6368, 0.2784, 0.5013], ["Ga", 0.1771, 0.6641, 0.5019], ["Ga", 0.6347, 0.9945, 0.6642], ["Ga", 0.2222, 0.065, 0.6902], ["Ga", 0.3396, 0.4268, 0.6022], ["Ga", 0.3379, 0.6629, 0.7903], ["Ga", 0.613, 0.7331, 0.7104], ["Ga", 0.2028, 0.5228, 0.7455], ["O", 0.9899, 0.2787, 0.7584], ["Ga", 0.5358, 0.4722, 0.9453], ["O", 0.4166, 0.7804, 0.8056], ["O", 0.3233, 0.412, 0.6984], ["O", 0.3658, 0.4413, 0.9663], ["O", 0.8907, 0.8836, 0.4602], ["Ga", 0.2759, 0.9528, 0.9055], ["O", 0.6464, 0.8709, 0.5744], ["Ga", 0.7649, 0.9347, 0.7404]]}, "structure_after_r2scan": {"lattice_angstrom": [[11.81, 0.0, 0.0], [0.0, 11.81, 0.0], [0.0, 0.0, 33.898]], "sites_fractional": [["In", 0.0102, 0.0114, 0.444], ["In", 0.244, 0.2708, 0.4427], ["In", 0.0031, 0.5025, 0.434], ["In", 0.2352, 0.7387, 0.4259], ["In", 0.5386, 0.0446, 0.4391], ["In", 0.7587, 0.2551, 0.4176], ["In", 0.5072, 0.4883, 0.4327], ["In", 0.7384, 0.767, 0.4431], ["P", 0.1283, 0.3782, 0.3914], ["P", 0.3745, 0.1349, 0.3995], ["P", 0.1219, 0.888, 0.3929], ["P", 0.3844, 0.6263, 0.3915], ["P", 0.6232, 0.38, 0.3833], ["P", 0.8879, 0.1115, 0.3902], ["P", 0.623, 0.8884, 0.3955], ["P", 0.8715, 0.6379, 0.3969], ["In", 0.0043, 0.2511, 0.3489], ["In", 0.2568, 0.0066, 0.3506], ["In", 0.9988, 0.7525, 0.3503], ["In", 0.2535, 0.5027, 0.3487], ["In", 0.4929, 0.2451, 0.348], ["In", 0.7512, 0.9979, 0.3482], ["In", 0.5045, 0.7565, 0.3492], ["In", 0.7597, 0.5123, 0.3487], ["P", 0.125, 0.125, 0.3048], ["P", 0.375, 0.375, 0.3048], ["P", 0.125, 0.625, 0.3048], ["P", 0.375, 0.875, 0.3048], ["P", 0.625, 0.125, 0.3048], ["P", 0.875, 0.375, 0.3048], ["P", 0.625, 0.625, 0.3048], ["P", 0.875, 0.875, 0.3048], ["In", 0.0, 0.0, 0.2613], ["In", 0.25, 0.25, 0.2613], ["In", 0.0, 0.5, 0.2613], ["In", 0.25, 0.75, 0.2613], ["In", 0.5, 0.0, 0.2613], ["In", 0.75, 0.25, 0.2613], ["In", 0.5, 0.5, 0.2613], ["In", 0.75, 0.75, 0.2613], ["P", 0.125, 0.375, 0.2177], ["P", 0.375, 0.125, 0.2177], ["P", 0.125, 0.875, 0.2177], ["P", 0.375, 0.625, 0.2177], ["P", 0.625, 0.375, 0.2177], ["P", 0.875, 0.125, 0.2177], ["P", 0.625, 0.875, 0.2177], ["P", 0.875, 0.625, 0.2177], ["In", 0.0, 0.25, 0.1742], ["In", 0.25, 0.0, 0.1742], ["In", 0.0, 0.75, 0.1742], ["In", 0.25, 0.5, 0.1742], ["In", 0.5, 0.25, 0.1742], ["In", 0.75, 0.0, 0.1742], ["In", 0.5, 0.75, 0.1742], ["In", 0.75, 0.5, 0.1742], ["P", 0.125, 0.125, 0.1306], ["P", 0.375, 0.375, 0.1306], ["P", 0.125, 0.625, 0.1306], ["P", 0.375, 0.875, 0.1306], ["P", 0.625, 0.125, 0.1306], ["P", 0.875, 0.375, 0.1306], ["P", 0.625, 0.625, 0.1306], ["P", 0.875, 0.875, 0.1306], ["In", 0.0019, 0.9961, 0.0842], ["In", 0.2527, 0.246, 0.0861], ["In", 0.9948, 0.5063, 0.0866], ["In", 0.2426, 0.7568, 0.0869], ["In", 0.503, 0.9951, 0.0847], ["In", 0.7515, 0.2478, 0.0885], ["In", 0.4988, 0.4971, 0.0888], ["In", 0.7587, 0.7439, 0.0866], ["P", 0.1147, 0.3711, 0.0473], ["P", 0.372, 0.1172, 0.041], ["P", 0.1195, 0.8668, 0.037], ["P", 0.3654, 0.6201, 0.0484], ["P", 0.6173, 0.3639, 0.0474], ["P", 0.8725, 0.1275, 0.041], ["P", 0.635, 0.862, 0.0425], ["P", 0.8749, 0.6256, 0.0361], ["In", 0.9791, 0.2723, 0.9992], ["In", 0.239, 0.0022, 0.9927], ["In", 0.0191, 0.7283, 0.9866], ["In", 0.2371, 0.4991, 0.007], ["In", 0.5216, 0.219, 0.0003], ["In", 0.7478, 0.0017, 0.9997], ["In", 0.5014, 0.7247, 0.0054], ["In", 0.7316, 0.4925, 0.0033], ["O", 0.0228, 0.1129, 0.9142], ["Ga", 0.0777, 0.3081, 0.7996], ["Ga", 0.3115, 0.2826, 0.7383], ["O", 0.1874, 0.9034, 0.5723], ["O", 0.9336, 0.5267, 0.9017], ["O", 0.6878, 0.3786, 0.7556], ["O", 0.9587, 0.669, 0.6662], ["O", 0.1526, 0.143, 0.5714], ["Ga", 0.9124, 0.3307, 0.4955], ["Ga", 0.1291, 0.559, 0.5897], ["Ga", 0.7282, 0.7302, 0.5455], ["O", 0.7436, 0.9844, 0.8668], ["O", 0.3527, 0.0363, 0.9405], ["O", 0.7575, 0.7428, 0.9015], ["Ga", 0.5066, 0.8454, 0.7786], ["O", 0.2234, 0.2013, 0.7027], ["O", 0.3583, 0.8312, 0.638], ["O", 0.4814, 0.2291, 0.5218], ["O", 0.6336, 0.6115, 0.4501], ["Ga", 0.9442, 0.8491, 0.5093], ["O", 0.8687, 0.1502, 0.6897], ["O", 0.3358, 0.5505, 0.7512], ["O", 0.5109, 0.9973, 0.4988], ["O", 0.4372, 0.1979, 0.7487], ["O", 0.6695, 0.4801, 0.9158], ["O", 0.0148, 0.9375, 0.8668], ["Ga", 0.772, 0.1387, 0.8519], ["O", 0.0566, 0.9586, 0.5057], ["Ga", 0.4585, 0.5272, 0.8541], ["Ga", 0.8726, 0.6929, 0.7141], ["O", 0.656, 0.0172, 0.7149], ["Ga", 0.3924, 0.5336, 0.6986], ["O", 0.7626, 0.069, 0.544], ["Ga", 0.0551, 0.4874, 0.9313], ["O", 0.8532, 0.8349, 0.5536], ["O", 0.9448, 0.6523, 0.7579], ["Ga", 0.7431, 0.3736, 0.6262], ["O", 0.1953, 0.044, 0.6378], ["Ga", 0.7749, 0.9548, 0.5781], ["O", 0.0494, 0.3118, 0.6786], ["O", 0.819, 0.2404, 0.6078], ["Ga", 0.9092, 0.6977, 0.8827], ["Ga", 0.3865, 0.3594, 0.5127], ["O", 0.8764, 0.8559, 0.7155], ["Ga", 0.0028, 0.7231, 0.7995], ["O", 0.802, 0.5915, 0.8487], ["O", 0.3052, 0.6719, 0.6865], ["O", 0.498, 0.6593, 0.609], ["O", 0.5917, 0.6271, 0.54], ["Ga", 0.9994, 0.9365, 0.9223], ["O", 0.4357, 0.4414, 0.8979], ["O", 0.4108, 0.8606, 0.9853], ["Ga", 0.6572, 0.3573, 0.8097], ["O", 0.0665, 0.044, 0.717], ["Ga", 0.2796, 0.142, 0.6044], ["Ga", 0.7268, 0.8681, 0.8265], ["Ga", 0.469, 0.0524, 0.7216], ["Ga", 0.6834, 0.4766, 0.7093], ["O", 0.7501, 0.6788, 0.602], ["O", 0.3495, 0.8232, 0.8892], ["O", 0.1561, 0.6194, 0.7881], ["O", 0.316, 0.2714, 0.6288], ["O", 0.5751, 0.5747, 0.9795], ["O", 0.3171, 0.9725, 0.7165], ["O", 0.976, 0.5843, 0.5815], ["O", 0.4977, 0.0048, 0.7743], ["Ga", 0.8758, 0.6133, 0.6229], ["O", 0.7714, 0.3001, 0.5214], ["Ga", 0.202, 0.33, 0.6648], ["O", 0.584, 0.4173, 0.4914], ["O", 0.0398, 0.439, 0.8275], ["O", 0.7712, 0.2475, 0.8892], ["O", 0.1031, 0.1602, 0.4624], ["O", 0.5413, 0.5667, 0.7088], ["Ga", 0.9716, 0.4488, 0.6827], ["Ga", 0.8509, 0.1136, 0.6395], ["O", 0.5737, 0.8851, 0.918], ["Ga", 0.1371, 0.1716, 0.5165], ["Ga", 0.5411, 0.8637, 0.5265], ["O", 0.0405, 0.669, 0.8494], ["Ga", 0.9312, 0.9488, 0.8194], ["O", 0.6596, 0.4335, 0.5868], ["O", 0.4821, 0.048, 0.668], ["O", 0.1976, 0.3597, 0.7684], ["O", 0.7984, 0.6136, 0.5149], ["Ga", 0.8962, 0.4685, 0.8508], ["Ga", 0.9435, 0.5842, 0.5283], ["O", 0.2078, 0.5698, 0.5445], ["Ga", 0.4929, 0.8049, 0.8758], ["O", 0.7914, 0.967, 0.7895], ["O", 0.1061, 0.5778, 0.9723], ["O", 0.9419, 0.0266, 0.6045], ["O", 0.1479, 0.9236, 0.9423], ["O", 0.3144, 0.5594, 0.8361], ["Ga", 0.6858, 0.6068, 0.8847], ["Ga", 0.4857, 0.9647, 0.9554], ["O", 0.2194, 0.0405, 0.8682], ["O", 0.6634, 0.806, 0.5003], ["Ga", 0.1511, 0.553, 0.8448], ["O", 0.6566, 0.798, 0.7572], ["O", 0.5773, 0.3164, 0.9531], ["Ga", 0.8413, 0.194, 0.5554], ["O", 0.6664, 0.373, 0.6714], ["O", 0.9782, 0.2239, 0.528], ["O", 0.5359, 0.6514, 0.8769], ["O", 0.0214, 0.7117, 0.5133], ["O", 0.8686, 0.7985, 0.8324], ["Ga", 0.9997, 0.1903, 0.712], ["O", 0.7355, 0.6335, 0.7011], ["O", 0.6474, 0.1975, 0.8163], ["O", 0.9193, 0.1095, 0.8311], ["O", 0.3905, 0.0564, 0.5813], ["Ga", 0.6176, 0.7532, 0.6175], ["O", 0.9918, 0.4663, 0.4988], ["O", 0.6219, 0.8179, 0.6654], ["Ga", 0.0269, 0.8945, 0.7289], ["Ga", 0.1329, 0.2026, 0.9368], ["Ga", 0.1249, 0.6773, 0.6754], ["O", 0.9754, 0.7729, 0.928], ["Ga", 0.3408, 0.9041, 0.5908], ["Ga", 0.3474, 0.6694, 0.631], ["O", 0.866, 0.4551, 0.7209], ["O", 0.1359, 0.1522, 0.9871], ["O", 0.415, 0.4383, 0.5609], ["O", 0.5939, 0.0669, 0.9757], ["O", 0.1374, 0.2056, 0.8328], ["O", 0.2459, 0.2862, 0.5085], ["O", 0.5776, 0.846, 0.8313], ["Ga", 0.0583, 0.0919, 0.8618], ["Ga", 0.5444, 0.5291, 0.5793], ["O", 0.2533, 0.2563, 0.9057], ["O", 0.5672, 0.4689, 0.8239], ["O", 0.4025, 0.8396, 0.5475], ["Ga", 0.6588, 0.5515, 0.4986], ["O", 0.4082, 0.2085, 0.8335], ["Ga", 0.3352, 0.8285, 0.6955], ["O", 0.1479, 0.6029, 0.4523], ["O", 0.8201, 0.3608, 0.9725], ["O", 0.1835, 0.6688, 0.6236], ["Ga", 0.4117, 0.0879, 0.5264], ["Ga", 0.7247, 0.3327, 0.9295], ["O", 0.2707, 0.0537, 0.507], ["Ga", 0.5031, 0.1455, 0.7989], ["Ga", 0.2812, 0.1781, 0.8582], ["Ga", 0.844, 0.3611, 0.7621], ["O", 0.0333, 0.8768, 0.7834], ["O", 0.8757, 0.4645, 0.6393], ["O", 0.2429, 0.7869, 0.4876], ["Ga", 0.295, 0.4045, 0.9159], ["O", 0.1724, 0.427, 0.6161], ["O", 0.1051, 0.5324, 0.7008], ["O", 0.3815, 0.5138, 0.6405], ["O", 0.8789, 0.3574, 0.4445], ["O", 0.8199, 0.3682, 0.8172], ["O", 0.7352, 0.0084, 0.6291], ["Ga", 0.7304, 0.8959, 0.9126], ["O", 0.0612, 0.3406, 0.9486], ["O", 0.4652, 0.8024, 0.7245], ["Ga", 0.2081, 0.9137, 0.5163], ["O", 0.375, 0.3985, 0.4604], ["O", 0.1776, 0.492, 0.8958], ["O", 0.6453, 0.1783, 0.4582], ["O", 0.8372, 0.9538, 0.947], ["Ga", 0.0907, 0.0126, 0.5949], ["O", 0.1377, 0.8157, 0.7011], ["Ga", 0.627, 0.2689, 0.502], ["Ga", 0.1675, 0.6542, 0.5031], ["Ga", 0.6193, 0.9804, 0.6641], ["Ga", 0.2067, 0.0507, 0.692], ["Ga", 0.3275, 0.4125, 0.6044], ["Ga", 0.3168, 0.653, 0.7914], ["Ga", 0.5988, 0.7189, 0.7113], ["Ga", 0.1841, 0.5086, 0.7479], ["O", 0.9725, 0.2658, 0.7605], ["Ga", 0.519, 0.463, 0.945], ["O", 0.3865, 0.7787, 0.8026], ["O", 0.3074, 0.3971, 0.7003], ["O", 0.3506, 0.4324, 0.966], ["O", 0.8817, 0.8748, 0.461], ["Ga", 0.2679, 0.9403, 0.9063], ["O", 0.6356, 0.8577, 0.5755], ["Ga", 0.7485, 0.9216, 0.7403]]}, "definitions": "The barrier for holes is the channel's valence edge less the insulator's, and that for electrons is the insulator's conduction edge less the channel's. By our own rule, the glass's valence edge passes over one filled level for every 20 anions, which in oxides usually puts it 0.2 to 0.7 eV under the highest, and with nitrogen can put it further. Its conduction edge passes over up to as many empty levels that are spread over fewer than ten atoms.", "run_times": ["r²SCAN and HSE06 on the channel's crystal in our DFT code (8 atoms): 28 s on 16 vCPUs (AMD EPYC).", "melt, quench and vibrations of the glass with PET-MAD, 6 runs (125 atoms): 2,142 to 2,286 s each on 4 vCPUs (AMD EPYC).", "r²SCAN relaxation of the glass in our DFT code, 6 runs (125 atoms): 135 to 645 s each on 16 vCPUs (AMD EPYC, Intel Xeon).", "levels of the glass in our DFT code, once with HSE06 and twice with dielectric-dependent PBE0, 6 runs (125 atoms): 434 to 827 s each on 16 vCPUs (AMD EPYC).", "melt and quench of the insulator on the channel with PET-MAD, 10 runs (270 atoms): 1,239 to 1,712 s each on 16 vCPUs (AMD EPYC).", "r²SCAN relaxation of the stack in our DFT code, 10 runs (270 atoms): 209 to 577 s each on 16 vCPUs (AMD EPYC, Intel Xeon)."]}